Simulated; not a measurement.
{"formula": "Sr2Nb2O5N", "space_group": "P4/mmm", "property": "optical response and colour of a metal", "method": {"name": "r²SCAN", "program": "dft", "known_error": "In our tests on 21 metals, its reflectance near 633 nm missed the measured one by 4 percentage points in the median, but by 19 to 28 in copper, TiN and AuAl₂, and in an earlier test by 38 in VN."}, "notes": ["The spectrum is that of independent particles, without local fields or spin–orbit coupling. The free electrons' damping isn't calculated, but taken as 0.1 eV. The transitions between bands are smeared by 0.1 eV, and their lifetimes, which would smooth peaks and dips, are left out.", "A reflectance is a flat surface's at normal incidence, and the colour is that of its mirror reflection in daylight. They and ε are means over polarisations. The film is free-standing and has that mean ε, and the sunlight is AM1.5G. The sphere is far smaller than the wavelength, and a value for a range is a mean over photon energy. The dip is the lowest clear local minimum from 390 to 750 nm, and its place is only rough.", "Correlation, which makes the electrons of a narrow d band heavier, is left out, so the real plasma energies are probably lower.", "The lowest plasmon is taken as the first energy at which ε₁ rises through zero with an ε₂ under 2, or under 5 if that zero is sharp. The strongest peak of energy loss can lie far higher."], "structure": {"cell": {"a": 4.026, "c": 8.116}, "sites": [["Sr", "1a", 0, 0, 0], ["Sr", "1b", 0, 0, 0.5], ["Nb", "2h", 0.5, 0.5, 0.2559], ["O", "1c", 0.5, 0.5, 0], ["O", "4i", 0, 0.5, 0.2442], ["N", "1d", 0.5, 0.5, 0.5]], "relaxed_in": "r²SCAN", "starting_structure": "a calculated one from the Open Quantum Materials Database"}, "values": {"unscreened_plasma_energy_of_free_electrons_eV": 3.73, "polarisation_of_plasmon_and_onset": "none, as they are those of the mean ε", "lowest_plasmon_eV": 1.6, "interband_onset_eV": null, "width_of_clear_window_above_plasmon_eV": 1.62, "reflectance_percent": {"450 nm": 12, "550 nm": 9, "633 nm": 5, "650 nm": 4}, "permittivity_at_633_nm": {"ε1": 2.3, "ε2": 0.31}, "dip_in_reflectance": {"wavelength_nm": 660, "reflectance_percent": 4}, "interband_ε2": {"0.5 eV": 1.0, "0.75 eV": 0.22, "1 eV": 0.06, "1.25 eV": 0.02, "1.5 eV": 0.01, "2 eV": 0.19, "3 eV": 0.47, "5 eV": 3.9}, "colour_CIELAB": {"L*": 34, "a*": -4, "b*": -13, "C*": 13}, "sunlight_absorbed_by_an_opaque_piece_percent": 58, "daylight_through_a_10_nm_film_percent": 92, "width_of_hyperbolic_range_eV": 0.16, "absorption_of_a_small_sphere_in_water_um2_per_um3": {"400 to 700 nm": 2.3, "700 to 1350 nm": 33}, "mean_interband_ε2_from_800_to_2500_nm": 0.17}, "ground_state": {"method": "r²SCAN", "program": "dft", "energy_above_hull_meV_per_atom": 13, "magnetic_order": "none"}, "notes_on_the_results": {"notes": ["The free electrons' plasma energy is 3.73 eV (3.8 across c and 3.7 along c). With the transitions between bands, the lowest plasmon lies at 1.60 eV, where the mean ε₁ rises through zero and ε₂, with the free electrons' part, is 0.35. By axis, the lowest plasmons are: 1.71 eV across c and 1.45 eV along c.", "Up to 8 eV, the mean ε₂ of the transitions between bands has local peaks of 0.64 at 2.4 eV and 5.8 at 5.6 eV. It is already over 1 at 0.3 eV, the lowest energy that is looked at, so no onset is given. But it falls under 1 higher up. Counting only energies below 5 eV, it stays there longest from 0.51 eV, and that stretch ends at 3.23 eV. It stays under 1 from the plasmon up to 3.23 eV, which is a clear window of 1.62 eV.", "At 633 nm, by axis, ε is 1.3 + 0.22i across c and 4.4 + 0.50i along c. Depending on the polarisation, it reflects 1% across c and 13% along c, a contrast of 12 points.", "Between 0.5 and 5 eV, a small sphere of it in water absorbs with its most prominent peak at 1.32 eV, where its cross-section for each volume is 158 μm² per μm³ and ε is −3.6 + 0.62i for the polarisation that absorbs most. The sphere's plasmon needs ε₁ near −3.5 and a small ε₂.", "From 1.50 eV to 1.66 eV the crystal is hyperbolic: ε₁ is negative for one polarisation and positive for another, and in both larger in size than ε₂. The loss matters least at 1.56 eV, where ε is −1.1 + 0.38i across c and 1.1 + 0.37i along c. Its lower end is set by the positive ε₁, and just beyond it ε is 0.40 + 0.42i along c. Its upper end is set by the negative ε₁, and just beyond it ε is −0.28 + 0.32i across c."]}, "run_times": {"this_property": ["r²SCAN single point with independent-particle optics (10 atoms, 486 k-points, 106 bands, k·p interpolation between the k-points): 57 s on 4 vCPUs (AMD EPYC)."]}}